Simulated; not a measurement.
{"formula": "BaEuVO4", "space_group": "C2", "property": "magnetic ground state among collinear orders", "method": {"name": "r²SCAN+U (U = 1 eV on V)", "program": "dft", "known_error": "On oxides and halides with a U in our tests, it told rightly whether a magnet has a net moment or is an antiferromagnet in 158 of 184, missed measured ordered moments by 0.3 μB on average, and gave an order to 10 of 11 that really have none. Its competing phases and elements may have used any of our builds. Put on one zero, their energies agreed within 0.13 meV per atom in nine of ten, but about one magnetic run in fifty ended in another state."}, "notes": ["The moments are spins alone, and a site's is that within a sphere whose radius is about 0.4 of its atom's shortest bond.", "A label such as Eu2 counts that element's sites, in the structure's order.", "The polarisation is averaged over about 0.1 eV.", "The crystal's structure is within 0.1 Å of space group Aea2.", "r²SCAN can make the volume of a compound of divalent Eu 5% too small.", "With a U, an order of the d orbitals can distort a crystal far more than it really does."], "caution": "Some of these results are doubtful; see the notes after them.", "values": {"magnetic_order": "ferromagnetic", "kind_of_order_is_decided_in_this_method": false, "net_moment_μB_per_formula_unit": 8.0, "magnetisation_T": 0.96, "site_moments_μB": {"Eu2": 6.48, "Eu1": 6.48, "V2": 1.19, "V1": 0.98, "O3": -0.03, "O5": -0.05, "O6": -0.04}, "spin_polarisation_at_fermi_level_percent": 100, "whole_band_gap_of_the_insulating_spin_eV": 2.85, "list_of_orders": [{"order": "spins opposed in half of the V–V pairs at 3.95 Å, all at 5.59 Å and half of the Eu–Eu pairs at 3.95 Å", "energy_meV_per_magnetic_atom": -10.5}, {"order": "spins opposed in 3/4 of the V–V pairs at 3.95 Å, half at 5.59 Å and 3/4 of the Eu–Eu pairs at 3.95 Å", "energy_meV_per_magnetic_atom": -9.8}, {"order": "spins opposed in half of the V–V pairs at 3.95 Å, half at 5.59 Å and half of the Eu–Eu pairs at 3.95 Å", "energy_meV_per_magnetic_atom": -7.6}, {"order": "spins opposed in all of the V–V pairs at 3.95 Å, none at 5.59 Å and half of the Eu–Eu pairs at 3.95 Å", "energy_meV_per_magnetic_atom": -6.8}, {"order": "parallel spins", "energy_meV_per_magnetic_atom": 0}, {"order": "Eu opposed to V", "energy_meV_per_magnetic_atom": 15.8}]}, "structure": {"cell": {"a": 5.498, "b": 12.862, "c": 5.499, "beta": 90.22}, "sites": [["Ba", "2a", 0, 0, 0], ["Ba", "2b", 0, 0.4998, 0.5], ["Eu", "2a", 0, 0.2888, 0], ["Eu", "2b", 0, 0.7885, 0.5], ["V", "2a", 0, 0.6504, 0], ["V", "2b", 0, 0.1494, 0.5], ["O", "2a", 0, 0.4848, 0], ["O", "2a", 0, 0.8033, 0], ["O", "2b", 0, 0.3027, 0.5], ["O", "2b", 0, 0.9855, 0.5], ["O", "4c", 0.2439, 0.6555, 0.2398], ["O", "4c", 0.2481, 0.1563, 0.2564]], "relaxed_in": "r²SCAN+U (U = 1 eV on V)", "starting_structure": "a calculated one from the Open Quantum Materials Database"}, "ground_state": {"method": "r²SCAN+U", "program": "dft", "energy_above_hull_meV_per_atom": 38}, "notes_on_the_results": {"notes": ["By their coarse meshes of k-points, the list's energies can be several meV off.", "The crystal's relaxation began in space group I4mm with 7 atoms in the primitive cell, and didn't keep that symmetry.", "The magnetic order is undecided, since the states that were compared may fill their orbitals differently. The values are for the one that ends lowest. The pairs of V spins that O bridges at over 140° are V–O–V at 3.89 Å (175 to 176°).", "This is the lowest state found from 12 collinear starts. The list's distances and energies, per Eu or V atom, are from rougher runs with fewer k-points, on the structure relaxed from parallel spins. The order that is lowest in the list ends 60 meV per Eu or V atom above this one. The list leaves out further states, from −5.1 up.", "This order would keep the crystal's symmetry, but gains by a distortion that changes it, to which another order led.", "The electrons with a U may settle in several states, and this is the lowest that a search found in this cell. The orbitals with a U have less symmetry than the starting structure, and the atoms were free to follow. A second search, in the final magnetic order, lowered the energy by 3 meV per atom, so the magnetic orders were ranked with other orbitals, and the ranking is in doubt.", "It is a half-metal, with its gap in the minority spin. r²SCAN puts europium's filled 4f states too high, which often closes a gap, and then makes its magnetic order and spin polarisation unreliable. In that functional the crystal's electrons nearly fill whole bands, so the real one may well be a semiconductor."]}}